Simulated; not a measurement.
{"material": "amorphous Sc₀.₆Ti₀.₄O₁.₇ on Ge", "family": "amorphous insulators on silicon, germanium and other cubic channels", "design": {"channel": "Ge", "host": "Sc", "guest": "Ti", "share": 0.4, "nitrogen": 0}, "what": "one periodic stack of amorphous Sc₀.₆Ti₀.₄O₁.₇ and Ge(001), with two interfaces", "formula": "Sc28Ti19Ge88O96", "method": "A stack is periodic, with two abrupt interfaces on Ge(001), and has no native oxide, interlayer, hydrogen or fixed charge. The insulator has just enough extra anions to take the electrons of the faces' cut bonds. The insulator was melted and quenched between the faces by the learned potential PET-MAD, with every mass set to 25 u, under restraints that keep the channel whole, its back bonds free of anions, the anions apart and the film unpolarised. Then r²SCAN relaxed it for up to about eight steps at one k-point, with the channel's inner planes held, and lined up the two sides by the potentials at their atoms. The insulator's edges are medians over 6 cells of the glass alone, which PET-MAD quenched and r²SCAN relaxed. They are from PBE0 with 1/ε∞ of exact exchange, in one snapshot of PET-MAD's zero-point and 300 K vibrations. The channel's edges are HSE06's at r²SCAN's lattice, with the valence edge raised as spin–orbit coupling raises r²SCAN's. The code is our DFT code, but for the channel's lattice and spin–orbit shift and the glass's ε∞, which are VASP's.", "check_against_measurements": {"summary": "This method failed its check, against internal photoemission from one group on 12 channels and photoemission from seven groups on silicon. Between channels, a change in the insulator's conduction edge over the channel's valence edge was 0.68 eV off (root mean square), where 0.5 was allowed and predicting no change gives 0.70. A change of insulator was 0.69 eV off for electrons, against 0.64, and 0.87 for holes, against 0.92. Without silica, both were about twice as far off as predicting no change. Against internal photoemission, the conduction edges of insulators other than silica lay 0.5 eV too low on silicon, on average, and 0.5 eV too high on germanium. Barriers for holes were 0.7 eV too high on average, and Al₂O₃'s and HfO₂'s on silicon 0.9 to 2.3 eV too high. Nine of the alloy channels weren't compared, SiGe among them. The channel's gap, which the barrier for electrons subtracts, is unchecked, as are the density, the permittivity and the bonds.", "properties": {}}, "caveats": ["The potential feels no long-range field, and it sets where the ions near the interface end up, and so the interface's dipole. Melting eight pairs again in r²SCAN moved their mean barriers by up to 0.7 eV, and the standard errors leave that out.", "A stack has a gap if r²SCAN gives it over 0.3 eV at its one k-point. The others are averaged in, and the mean is unsound if they are the majority.", "By our own rule, a cell is partly crystallised if its cations' strongest Bragg peak is over half a perfect crystal's. Glassy ones have 0.15 to 0.4 of it, and some lie between.", "The hybrid's gaps of these glasses can miss those of real films by about 2 eV either way. Silica's is 9.9 eV against a measured 8.9 (Afanas'ev and Stesmans, 2000)."], "this_stack": {"electron_barrier_ev": 1.673, "hole_barrier_ev": 2.941, "r2scan_gap_at_one_k_point_ev": 0.727}, "mean_of_all_stacks": {"electron_barrier_ev": 1.758, "hole_barrier_ev": 2.856, "percent_with_a_gap": 90.0}, "partly_crystallised": false, "strongest_bragg_peak_of_the_cations": 0.203, "mean_atom_of_the_channel_faces": {"bonds_to_insulator_anions": 2.062, "bonds_to_insulator_cations": 0.062, "bonds_along_the_face": 0.0, "share_with_under_four_bonds": 0.0}, "largest_force_left_ev_angstrom": 0.111, "quench_ps": 14.1, "structure_from_learned_potential": {"lattice_angstrom": [[11.361, 0.0, 0.0], [0.0, 11.361, 0.0], [0.0, 0.0, 31.928]], "sites_fractional": [["Ge", 0.0463, 0.0328, 0.453], ["Ge", 0.2615, 0.242, 0.4462], ["Ge", 0.0117, 0.5125, 0.437], ["Ge", 0.2087, 0.7268, 0.4486], ["Ge", 0.4892, 0.0054, 0.4455], ["Ge", 0.7977, 0.3178, 0.4576], ["Ge", 0.5319, 0.5206, 0.4465], ["Ge", 0.7337, 0.7398, 0.4462], ["Ge", 0.1356, 0.3716, 0.401], ["Ge", 0.3822, 0.1315, 0.397], ["Ge", 0.1229, 0.8797, 0.4018], ["Ge", 0.3732, 0.6283, 0.4068], ["Ge", 0.6435, 0.3813, 0.4021], ["Ge", 0.8803, 0.1405, 0.4137], ["Ge", 0.6163, 0.8738, 0.4026], ["Ge", 0.8768, 0.638, 0.3987], ["Ge", 0.0001, 0.2486, 0.3591], ["Ge", 0.2526, 0.0014, 0.3564], ["Ge", 0.0025, 0.7586, 0.3554], ["Ge", 0.2565, 0.5018, 0.3579], ["Ge", 0.5112, 0.2581, 0.3567], ["Ge", 0.7536, 0.0056, 0.3623], ["Ge", 0.4953, 0.7489, 0.3576], ["Ge", 0.7552, 0.5072, 0.3553], ["Ge", 0.125, 0.125, 0.3113], ["Ge", 0.375, 0.375, 0.3113], ["Ge", 0.125, 0.625, 0.3113], ["Ge", 0.375, 0.875, 0.3113], ["Ge", 0.625, 0.125, 0.3113], ["Ge", 0.875, 0.375, 0.3113], ["Ge", 0.625, 0.625, 0.3113], ["Ge", 0.875, 0.875, 0.3113], ["Ge", 0.0, 0.0, 0.2669], ["Ge", 0.25, 0.25, 0.2669], ["Ge", 0.0, 0.5, 0.2669], ["Ge", 0.25, 0.75, 0.2669], ["Ge", 0.5, 0.0, 0.2669], ["Ge", 0.75, 0.25, 0.2669], ["Ge", 0.5, 0.5, 0.2669], ["Ge", 0.75, 0.75, 0.2669], ["Ge", 0.125, 0.375, 0.2224], ["Ge", 0.375, 0.125, 0.2224], ["Ge", 0.125, 0.875, 0.2224], ["Ge", 0.375, 0.625, 0.2224], ["Ge", 0.625, 0.375, 0.2224], ["Ge", 0.875, 0.125, 0.2224], ["Ge", 0.625, 0.875, 0.2224], ["Ge", 0.875, 0.625, 0.2224], ["Ge", 0.0, 0.25, 0.1779], ["Ge", 0.25, 0.0, 0.1779], ["Ge", 0.0, 0.75, 0.1779], ["Ge", 0.25, 0.5, 0.1779], ["Ge", 0.5, 0.25, 0.1779], ["Ge", 0.75, 0.0, 0.1779], ["Ge", 0.5, 0.75, 0.1779], ["Ge", 0.75, 0.5, 0.1779], ["Ge", 0.125, 0.125, 0.1334], ["Ge", 0.375, 0.375, 0.1334], ["Ge", 0.125, 0.625, 0.1334], ["Ge", 0.375, 0.875, 0.1334], ["Ge", 0.625, 0.125, 0.1334], ["Ge", 0.875, 0.375, 0.1334], ["Ge", 0.625, 0.625, 0.1334], ["Ge", 0.875, 0.875, 0.1334], ["Ge", 0.9994, 0.9988, 0.0881], ["Ge", 0.2494, 0.247, 0.0888], ["Ge", 0.0064, 0.4922, 0.0866], ["Ge", 0.2546, 0.7439, 0.0883], ["Ge", 0.5068, 0.995, 0.0871], ["Ge", 0.7523, 0.2444, 0.0857], ["Ge", 0.5064, 0.498, 0.0895], ["Ge", 0.7548, 0.7436, 0.0877], ["Ge", 0.1232, 0.3577, 0.0401], ["Ge", 0.3762, 0.1219, 0.0463], ["Ge", 0.1279, 0.8711, 0.0464], ["Ge", 0.3835, 0.6181, 0.045], ["Ge", 0.6274, 0.376, 0.0429], ["Ge", 0.8738, 0.1119, 0.0392], ["Ge", 0.6309, 0.8647, 0.0424], ["Ge", 0.874, 0.6095, 0.0426], ["Ge", 0.9971, 0.2297, 0.9914], ["Ge", 0.2366, 0.012, 0.003], ["Ge", 0.9932, 0.7514, 0.0043], ["Ge", 0.2831, 0.4646, 0.0034], ["Ge", 0.4871, 0.2595, 0.0027], ["Ge", 0.7708, 0.9613, 0.9925], ["Ge", 0.5117, 0.7349, 0.9988], ["Ge", 0.7714, 0.4674, 0.9937], ["Ti", 0.1235, 0.3802, 0.873], ["O", 0.2096, 0.1544, 0.8084], ["O", 0.5965, 0.6275, 0.9736], ["O", 0.3368, 0.1719, 0.6639], ["O", 0.0897, 0.1109, 0.5927], ["Ti", 0.7254, 0.8284, 0.5461], ["O", 0.1053, 0.93, 0.8367], ["O", 0.2339, 0.4929, 0.8818], ["Sc", 0.4443, 0.3352, 0.536], ["O", 0.4516, 0.2119, 0.8957], ["Sc", 0.2036, 0.3869, 0.6839], ["O", 0.2121, 0.2518, 0.8931], ["Sc", 0.6615, 0.6614, 0.7922], ["O", 0.5713, 0.3889, 0.7361], ["O", 0.8695, 0.0527, 0.6876], ["O", 0.8697, 0.3874, 0.8459], ["O", 0.45, 0.8385, 0.9656], ["O", 0.2218, 0.9542, 0.7467], ["O", 0.1783, 0.1166, 0.4641], ["O", 0.7184, 0.345, 0.5043], ["Sc", 0.6634, 0.5122, 0.5354], ["Ti", 0.9293, 0.4337, 0.7964], ["Sc", 0.8823, 0.0684, 0.8989], ["Sc", 0.6034, 0.1298, 0.9125], ["O", 0.3733, 0.856, 0.8269], ["O", 0.2377, 0.8058, 0.4945], ["O", 0.0145, 0.9642, 0.9162], ["O", 0.396, 0.9647, 0.4892], ["O", 0.3812, 0.419, 0.6841], ["O", 0.0434, 0.7617, 0.727], ["O", 0.5469, 0.7553, 0.8924], ["O", 0.974, 0.2022, 0.9348], ["O", 0.3846, 0.6234, 0.6406], ["O", 0.7263, 0.8585, 0.6531], ["O", 0.1657, 0.2798, 0.7299], ["Ti", 0.2349, 0.9518, 0.5209], ["O", 0.7691, 0.7426, 0.9077], ["O", 0.2798, 0.4922, 0.7613], ["Sc", 0.791, 0.2314, 0.8252], ["O", 0.5511, 0.9764, 0.8822], ["Ti", 0.499, 0.0486, 0.5324], ["O", 0.6301, 0.3168, 0.8198], ["O", 0.7864, 0.3268, 0.6831], ["O", 0.1672, 0.5633, 0.6922], ["O", 0.4671, 0.8995, 0.7593], ["O", 0.0892, 0.3797, 0.8158], ["Sc", 0.6362, 0.6073, 0.9124], ["O", 0.6481, 0.8369, 0.8197], ["O", 0.7663, 0.3818, 0.5843], ["O", 0.9754, 0.0062, 0.7679], ["O", 0.61, 0.6263, 0.731], ["Ti", 0.9164, 0.6846, 0.7474], ["O", 0.9854, 0.8889, 0.6465], ["O", 0.3337, 0.2916, 0.4901], ["O", 0.0291, 0.5614, 0.7695], ["O", 0.7391, 0.9966, 0.9383], ["O", 0.7525, 0.4801, 0.9379], ["Ti", 0.6704, 0.8552, 0.8825], ["O", 0.385, 0.2282, 0.7477], ["O", 0.7751, 0.8217, 0.4908], ["O", 0.0623, 0.9779, 0.5058], ["O", 0.7005, 0.677, 0.5562], ["Sc", 0.7809, 0.1695, 0.7239], ["O", 0.273, 0.7335, 0.9073], ["O", 0.8636, 0.1492, 0.5218], ["O", 0.9312, 0.7736, 0.8045], ["Ti", 0.5016, 0.9317, 0.8143], ["O", 0.8514, 0.1112, 0.608], ["Ti", 0.1784, 0.6091, 0.749], ["Sc", 0.7405, 0.2267, 0.5531], ["Sc", 0.3888, 0.8695, 0.9092], ["O", 0.3167, 0.7085, 0.7263], ["O", 0.1477, 0.6854, 0.6202], ["Sc", 0.9367, 0.803, 0.9143], ["O", 0.8066, 0.549, 0.7779], ["O", 0.6512, 0.6161, 0.4674], ["O", 0.0429, 0.704, 0.9541], ["Sc", 0.2553, 0.1905, 0.6059], ["Ti", 0.838, 0.9574, 0.6368], ["O", 0.6736, 0.5328, 0.6598], ["Ti", 0.2599, 0.6838, 0.6642], ["Ti", 0.316, 0.8384, 0.7656], ["O", 0.3829, 0.3603, 0.9737], ["O", 0.8781, 0.3509, 0.9821], ["O", 0.1357, 0.1251, 0.9834], ["O", 0.1279, 0.2985, 0.6388], ["Ti", 0.0762, 0.7759, 0.8267], ["O", 0.5399, 0.4641, 0.5727], ["O", 0.507, 0.4701, 0.4972], ["O", 0.578, 0.1778, 0.9699], ["Sc", 0.4574, 0.5251, 0.7354], ["Sc", 0.2515, 0.124, 0.7171], ["O", 0.851, 0.6124, 0.7012], ["O", 0.2313, 0.8511, 0.6606], ["Ti", 0.1266, 0.8385, 0.6192], ["Sc", 0.3703, 0.3708, 0.9027], ["Sc", 0.478, 0.2617, 0.6902], ["O", 0.8195, 0.9347, 0.8608], ["O", 0.8479, 0.9017, 0.5758], ["Sc", 0.0069, 0.1698, 0.6431], ["O", 0.8575, 0.3159, 0.7668], ["O", 0.5017, 0.5579, 0.797], ["Sc", 0.9555, 0.0458, 0.5554], ["Sc", 0.0378, 0.9405, 0.7102], ["O", 0.05, 0.7012, 0.876], ["O", 0.6096, 0.1642, 0.7198], ["O", 0.9126, 0.4258, 0.4684], ["Ti", 0.5551, 0.4568, 0.8374], ["O", 0.745, 0.0958, 0.7855], ["O", 0.1067, 0.6134, 0.4649], ["O", 0.2941, 0.0313, 0.8791], ["O", 0.5076, 0.4738, 0.8928], ["Sc", 0.4395, 0.4582, 0.6224], ["O", 0.5632, 0.3208, 0.6394], ["O", 0.5564, 0.1934, 0.5516], ["O", 0.2674, 0.9696, 0.9513], ["O", 0.0195, 0.4398, 0.9082], ["O", 0.2277, 0.5446, 0.9615], ["O", 0.7793, 0.7888, 0.7477], ["O", 0.757, 0.2058, 0.8893], ["Sc", 0.712, 0.7101, 0.6871], ["Sc", 0.2502, 0.3241, 0.7842], ["O", 0.1846, 0.8921, 0.569], ["Ti", 0.706, 0.3914, 0.6371], ["O", 0.5952, 0.9303, 0.5511], ["Sc", 0.1542, 0.0772, 0.9195], ["Sc", 0.8672, 0.3552, 0.9146], ["O", 0.3413, 0.3394, 0.5883], ["Sc", 0.5428, 0.2174, 0.7756], ["O", 0.4674, 0.095, 0.816], ["O", 0.8832, 0.849, 0.9802], ["Ti", 0.0705, 0.0652, 0.81], ["Ti", 0.3487, 0.1569, 0.8522], ["Sc", 0.7328, 0.4678, 0.7232], ["O", 0.5779, 0.0866, 0.4802], ["O", 0.6713, 0.5624, 0.8475], ["O", 0.9616, 0.1384, 0.8434], ["O", 0.2005, 0.7261, 0.7938], ["O", 0.1081, 0.0795, 0.6839], ["O", 0.373, 0.3309, 0.8331], ["Sc", 0.8149, 0.9223, 0.7958], ["O", 0.3373, 0.0678, 0.5544], ["Ti", 0.17, 0.6269, 0.9165]]}, "structure_after_r2scan": {"lattice_angstrom": [[11.361, 0.0, 0.0], [0.0, 11.361, 0.0], [0.0, 0.0, 31.928]], "sites_fractional": [["Ge", 0.0424, 0.0315, 0.4493], ["Ge", 0.2582, 0.2382, 0.4442], ["Ge", 0.0086, 0.5121, 0.4358], ["Ge", 0.2043, 0.7267, 0.4471], ["Ge", 0.4874, 0.0064, 0.4428], ["Ge", 0.7918, 0.3218, 0.4559], ["Ge", 0.5229, 0.5216, 0.4426], ["Ge", 0.7296, 0.7377, 0.4428], ["Ge", 0.133, 0.3713, 0.4007], ["Ge", 0.3798, 0.1311, 0.3955], ["Ge", 0.1204, 0.8788, 0.4004], ["Ge", 0.3675, 0.6306, 0.4053], ["Ge", 0.6381, 0.3816, 0.4015], ["Ge", 0.8782, 0.1431, 0.4138], ["Ge", 0.6135, 0.8736, 0.4012], ["Ge", 0.875, 0.6365, 0.3976], ["Ge", 0.9989, 0.2482, 0.3582], ["Ge", 0.2514, 0.9998, 0.3552], ["Ge", 0.001, 0.757, 0.3541], ["Ge", 0.2543, 0.5006, 0.357], ["Ge", 0.5098, 0.2566, 0.3553], ["Ge", 0.7524, 0.0058, 0.3614], ["Ge", 0.4937, 0.7482, 0.3562], ["Ge", 0.753, 0.5054, 0.3545], ["Ge", 0.125, 0.125, 0.3113], ["Ge", 0.375, 0.375, 0.3113], ["Ge", 0.125, 0.625, 0.3113], ["Ge", 0.375, 0.875, 0.3113], ["Ge", 0.625, 0.125, 0.3113], ["Ge", 0.875, 0.375, 0.3113], ["Ge", 0.625, 0.625, 0.3113], ["Ge", 0.875, 0.875, 0.3113], ["Ge", 0.0, 0.0, 0.2669], ["Ge", 0.25, 0.25, 0.2669], ["Ge", 0.0, 0.5, 0.2669], ["Ge", 0.25, 0.75, 0.2669], ["Ge", 0.5, 0.0, 0.2669], ["Ge", 0.75, 0.25, 0.2669], ["Ge", 0.5, 0.5, 0.2669], ["Ge", 0.75, 0.75, 0.2669], ["Ge", 0.125, 0.375, 0.2224], ["Ge", 0.375, 0.125, 0.2224], ["Ge", 0.125, 0.875, 0.2224], ["Ge", 0.375, 0.625, 0.2224], ["Ge", 0.625, 0.375, 0.2224], ["Ge", 0.875, 0.125, 0.2224], ["Ge", 0.625, 0.875, 0.2224], ["Ge", 0.875, 0.625, 0.2224], ["Ge", 0.0, 0.25, 0.1779], ["Ge", 0.25, 0.0, 0.1779], ["Ge", 0.0, 0.75, 0.1779], ["Ge", 0.25, 0.5, 0.1779], ["Ge", 0.5, 0.25, 0.1779], ["Ge", 0.75, 0.0, 0.1779], ["Ge", 0.5, 0.75, 0.1779], ["Ge", 0.75, 0.5, 0.1779], ["Ge", 0.125, 0.125, 0.1334], ["Ge", 0.375, 0.375, 0.1334], ["Ge", 0.125, 0.625, 0.1334], ["Ge", 0.375, 0.875, 0.1334], ["Ge", 0.625, 0.125, 0.1334], ["Ge", 0.875, 0.375, 0.1334], ["Ge", 0.625, 0.625, 0.1334], ["Ge", 0.875, 0.875, 0.1334], ["Ge", 0.9989, 0.9993, 0.0887], ["Ge", 0.2455, 0.2493, 0.0887], ["Ge", 0.0031, 0.4941, 0.0866], ["Ge", 0.251, 0.7463, 0.0888], ["Ge", 0.5038, 0.9981, 0.0875], ["Ge", 0.7485, 0.2474, 0.0864], ["Ge", 0.5028, 0.5016, 0.0904], ["Ge", 0.752, 0.7465, 0.0879], ["Ge", 0.1164, 0.3588, 0.0395], ["Ge", 0.3724, 0.1253, 0.0457], ["Ge", 0.1249, 0.8721, 0.0453], ["Ge", 0.3771, 0.619, 0.0457], ["Ge", 0.6224, 0.381, 0.0436], ["Ge", 0.8714, 0.1152, 0.0413], ["Ge", 0.626, 0.8674, 0.0425], ["Ge", 0.8702, 0.6124, 0.0423], ["Ge", 0.988, 0.2303, 0.9918], ["Ge", 0.2296, 0.0178, 0.0035], ["Ge", 0.9853, 0.7558, 0.004], ["Ge", 0.2713, 0.4712, 0.0037], ["Ge", 0.4761, 0.2721, 0.0037], ["Ge", 0.7692, 0.9682, 0.9958], ["Ge", 0.5056, 0.7344, 0.001], ["Ge", 0.7653, 0.4707, 0.9941], ["Ti", 0.1145, 0.3801, 0.8724], ["O", 0.1885, 0.1486, 0.8056], ["O", 0.5879, 0.6289, 0.9738], ["O", 0.32, 0.1657, 0.6601], ["O", 0.0832, 0.1159, 0.5863], ["Ti", 0.7166, 0.8248, 0.5424], ["O", 0.0825, 0.9267, 0.8334], ["O", 0.224, 0.4926, 0.8838], ["Sc", 0.4446, 0.3321, 0.5332], ["O", 0.4374, 0.2043, 0.8938], ["Sc", 0.1991, 0.3828, 0.679], ["O", 0.1957, 0.2489, 0.8938], ["Sc", 0.6473, 0.6581, 0.7879], ["O", 0.5624, 0.3738, 0.7355], ["O", 0.8383, 0.0231, 0.6882], ["O", 0.8542, 0.3876, 0.8455], ["O", 0.434, 0.8351, 0.9691], ["O", 0.1895, 0.9545, 0.7407], ["O", 0.173, 0.1146, 0.4627], ["O", 0.7161, 0.3478, 0.5041], ["Sc", 0.6493, 0.519, 0.5271], ["Ti", 0.9142, 0.4325, 0.796], ["Sc", 0.8664, 0.0694, 0.8993], ["Sc", 0.5942, 0.1326, 0.9148], ["O", 0.3494, 0.8538, 0.8155], ["O", 0.2364, 0.8045, 0.4932], ["O", 0.9996, 0.9629, 0.9141], ["O", 0.3894, 0.9678, 0.4855], ["O", 0.3788, 0.4083, 0.6813], ["O", 0.0066, 0.7703, 0.7222], ["O", 0.5227, 0.749, 0.8906], ["O", 0.9613, 0.201, 0.9354], ["O", 0.3742, 0.6108, 0.6369], ["O", 0.718, 0.833, 0.6464], ["O", 0.1533, 0.28, 0.7256], ["Ti", 0.2267, 0.9513, 0.5177], ["O", 0.7472, 0.7501, 0.9071], ["O", 0.2684, 0.4856, 0.7591], ["Sc", 0.7756, 0.231, 0.8248], ["O", 0.5395, 0.9719, 0.8929], ["Ti", 0.4911, 0.0449, 0.5294], ["O", 0.6137, 0.3132, 0.8192], ["O", 0.7769, 0.3106, 0.6849], ["O", 0.1555, 0.5564, 0.6888], ["O", 0.437, 0.9041, 0.7476], ["O", 0.076, 0.3804, 0.815], ["Sc", 0.6226, 0.6083, 0.9128], ["O", 0.6196, 0.8377, 0.8159], ["O", 0.7868, 0.3392, 0.5914], ["O", 0.9472, 0.013, 0.7666], ["O", 0.5932, 0.6125, 0.7273], ["Ti", 0.8949, 0.6824, 0.745], ["O", 0.9782, 0.8867, 0.6432], ["O", 0.3332, 0.2832, 0.4883], ["O", 0.0125, 0.5608, 0.7663], ["O", 0.7384, 0.0194, 0.9443], ["O", 0.7438, 0.4837, 0.9383], ["Ti", 0.6417, 0.851, 0.8788], ["O", 0.3705, 0.2187, 0.7452], ["O", 0.7693, 0.8184, 0.4878], ["O", 0.0547, 0.9726, 0.5014], ["O", 0.6871, 0.6748, 0.5528], ["Sc", 0.766, 0.1528, 0.723], ["O", 0.2585, 0.7385, 0.9072], ["O", 0.8546, 0.1364, 0.5195], ["O", 0.9113, 0.7719, 0.8037], ["Ti", 0.4776, 0.9262, 0.8008], ["O", 0.8471, 0.0944, 0.6065], ["Ti", 0.1653, 0.5989, 0.7458], ["Sc", 0.7341, 0.2176, 0.5503], ["Sc", 0.3782, 0.8722, 0.9133], ["O", 0.2925, 0.7063, 0.7215], ["O", 0.1348, 0.68, 0.6168], ["Sc", 0.9198, 0.8029, 0.9138], ["O", 0.7887, 0.5421, 0.7768], ["O", 0.645, 0.6142, 0.4636], ["O", 0.028, 0.7075, 0.953], ["Sc", 0.249, 0.1897, 0.6004], ["Ti", 0.8265, 0.9414, 0.6334], ["O", 0.6564, 0.514, 0.6558], ["Ti", 0.2499, 0.6761, 0.6592], ["Ti", 0.2849, 0.8379, 0.758], ["O", 0.3704, 0.3677, 0.9735], ["O", 0.8694, 0.3528, 0.9823], ["O", 0.1247, 0.1259, 0.9834], ["O", 0.1249, 0.3003, 0.6326], ["Ti", 0.0575, 0.7723, 0.8246], ["O", 0.5525, 0.448, 0.5702], ["O", 0.4954, 0.4745, 0.4942], ["O", 0.5677, 0.2015, 0.9685], ["Sc", 0.4484, 0.5067, 0.7339], ["Sc", 0.2285, 0.1213, 0.712], ["O", 0.8309, 0.5998, 0.6997], ["O", 0.2325, 0.8438, 0.654], ["Ti", 0.1185, 0.8344, 0.616], ["Sc", 0.3597, 0.3649, 0.9016], ["Sc", 0.465, 0.2449, 0.6871], ["O", 0.7909, 0.9401, 0.8596], ["O", 0.8411, 0.8902, 0.5719], ["Sc", 0.9968, 0.1781, 0.6344], ["O", 0.8442, 0.3136, 0.7668], ["O", 0.4922, 0.5483, 0.7952], ["Sc", 0.9499, 0.0335, 0.5521], ["Sc", 0.0037, 0.9479, 0.7077], ["O", 0.0355, 0.7006, 0.8749], ["O", 0.5941, 0.1502, 0.7178], ["O", 0.9071, 0.4271, 0.4669], ["Ti", 0.5525, 0.4585, 0.8372], ["O", 0.7213, 0.0963, 0.785], ["O", 0.103, 0.6135, 0.4635], ["O", 0.2738, 0.0267, 0.8773], ["O", 0.4977, 0.4688, 0.8916], ["Sc", 0.4478, 0.45, 0.6204], ["O", 0.5575, 0.299, 0.637], ["O", 0.5494, 0.1877, 0.5493], ["O", 0.2611, 0.9778, 0.9515], ["O", 0.0079, 0.4366, 0.9068], ["O", 0.2106, 0.5553, 0.9638], ["O", 0.7544, 0.7776, 0.7489], ["O", 0.7444, 0.2094, 0.889], ["Sc", 0.6916, 0.6854, 0.6796], ["Sc", 0.2318, 0.3156, 0.7819], ["O", 0.1648, 0.8947, 0.5656], ["Ti", 0.7013, 0.3674, 0.6369], ["O", 0.5876, 0.9266, 0.5479], ["Sc", 0.1402, 0.0776, 0.9193], ["Sc", 0.8547, 0.3539, 0.9148], ["O", 0.3448, 0.3369, 0.5857], ["Sc", 0.5314, 0.2107, 0.7733], ["O", 0.454, 0.0854, 0.8144], ["O", 0.8741, 0.8529, 0.9806], ["Ti", 0.0482, 0.065, 0.8085], ["Ti", 0.3352, 0.1502, 0.8509], ["Sc", 0.7235, 0.4538, 0.7232], ["O", 0.5743, 0.0867, 0.4784], ["O", 0.6619, 0.5691, 0.8468], ["O", 0.9436, 0.1387, 0.8429], ["O", 0.1761, 0.7253, 0.7878], ["O", 0.0783, 0.0869, 0.6803], ["O", 0.3442, 0.3203, 0.8333], ["Sc", 0.7936, 0.9205, 0.7957], ["O", 0.3289, 0.0621, 0.5521], ["Ti", 0.1574, 0.6303, 0.9165]]}, "definitions": "The barrier for holes is the channel's valence edge less the insulator's, and that for electrons is the insulator's conduction edge less the channel's. By our own rule, the glass's valence edge passes over one filled level for every 20 anions, which in oxides usually puts it 0.2 to 0.7 eV under the highest, and with nitrogen can put it further. Its conduction edge passes over up to as many empty levels that are spread over fewer than ten atoms.", "run_times": ["r²SCAN and HSE06 on the channel's crystal in our DFT code (8 atoms): 44 s on 16 vCPUs (Intel Xeon).", "melt, quench and vibrations of the glass with PET-MAD, 6 runs (108 atoms): 1,281 to 2,616 s each on 4 vCPUs (AMD EPYC, Intel Xeon).", "r²SCAN relaxation of the glass in our DFT code, 6 runs (108 atoms): 129 to 663 s each on 16 vCPUs (AMD EPYC, Intel Xeon).", "levels of the glass in our DFT code, once with HSE06 and twice with dielectric-dependent PBE0, 6 runs (108 atoms): 391 to 522 s each on 16 vCPUs (AMD EPYC, Intel Xeon).", "melt and quench of the insulator on the channel with PET-MAD, 10 runs (231 atoms): 575 to 1,794 s each on 16 vCPUs (AMD EPYC, Intel Xeon).", "r²SCAN relaxation of the stack in our DFT code, 10 runs (231 atoms): 480 to 847 s each on 16 vCPUs (Intel Xeon)."]}